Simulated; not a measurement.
{"formula": "Li5NBr2", "space_group": "Immm", "property": "orbital make-up of the electronic states", "method": {"name": "r²SCAN, with Löwdin's projections of the states", "program": "our DFT code", "known_error": "In our tests on 61 crystals, our DFT code and VASP agreed within 0.05 eV on a centre and 1 point on a share nine times in ten, but another choice of orbitals often changes a share by 10 to 60% of itself, and typically moves a centre by 0.1 eV, or by 0.3 for an early metal's d and 0.7 for a metal's p."}, "notes": ["Our DFT code projects the states on free atoms' orbitals, made orthogonal by Löwdin's method, and our own script averages over energy, so counts and shares are approximate.", "A shell's centre is the mean energy of the middle 80% of its filled states, over all its element's atoms, and its marks are the means around their 10% and 90% points. Its count includes its share of the bonds, so a formally empty shell has one too.", "What a shell has below the lowest energy that is counted, as in the 2s bands of N, O and F, is left out, so its count can be short.", "Energies are from the valence-band top, and states are counted down to −12 eV. A shell may have gaps between its marks, so its centre is a mean and needn't be a level. Weight in a distant band can pull a mark far out, and the centre too.", "The shares of the highest filled and the lowest empty state are means over any states that are degenerate with them. Those within 0.3 eV can differ, since a flatter band nearby can outweigh that state.", "These states are calculated without spin–orbit coupling, which would split Br 4p.", "The remaining notes are on the crystal's structure and ground state.", "The gap in r²SCAN is typically 20 to 30% too narrow, by our tests."], "caution": "Some of these results are doubtful; see the notes after them.", "values": {"filled_shells": {"N 2p": {"electrons_per_atom": 5.0, "centre_eV": -0.23, "lower_mark_eV": -0.5, "upper_mark_eV": -0.1}, "Br 4p": {"electrons_per_atom": 5.7, "centre_eV": -3.78, "lower_mark_eV": -4.6, "upper_mark_eV": -3.1}}, "shares_within_0.3_eV_of_the_valence_band_top_percent": {"N 2p": 84, "Br 4p": 3, "the rest": 13}, "shares_within_0.3_eV_of_the_conduction_band_bottom_percent": {"N 2p": 2, "Br 4p": 2, "the rest": 96}, "shares_of_the_highest_filled_state_percent": {"N 2p": 88, "Br 4p": 3, "the rest": 9}, "shares_of_the_lowest_empty_state_percent": {"the rest": 100}}, "structure": {"cell": {"a": 3.891, "b": 6.02, "c": 11.733}, "sites": [["Li", "2a", 0, 0, 0], ["Li", "8l", 0, 0.2836, 0.3807], ["N", "2b", 0, 0.5, 0.5], ["Br", "4j", 0.5, 0, 0.3259]], "relaxed_in": "r²SCAN", "starting_structure": "a calculated one from the Materials Project"}, "ground_state": {"method": "r²SCAN", "program": "our DFT code", "energy_above_hull_meV_per_atom": 0, "magnetic_order": "none"}, "notes_on_the_results": {"notes": ["The rest of the states lies in shells that aren't named, such as most elements' outer s, or in no orbital, as between the atoms. At the conduction-band bottom it is so large that the named shells are a poor description. Most metals' empty p shells aren't projected on, so their neighbours' counts and shares take in part of that weight.", "The remaining notes are on the crystal's structure and ground state.", "An estimate puts this formula's other structure higher. It rests on a stored DFT result in our DFT code's r²SCAN+rVV10, shifted by a fit to the scale of our DFT code's r²SCAN. Only the shift depends on a structure that a learned potential relaxed."]}, "run_times": {"this_property": ["Our DFT code, r²SCAN single point with density of states (8 atoms, 7×7×7 k-mesh, 15×15×15 k-mesh for the density of states): 11 s on 16 vCPUs (AMD EPYC)."]}}